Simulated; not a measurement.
{"formula": "Zr4InPN2", "space_group": "P-6m2", "property": "orbital make-up of the electronic states", "method": {"name": "r²SCAN, with Löwdin's projections of the states", "program": "our DFT code", "known_error": "In our tests on 61 crystals, our DFT code and VASP agreed within 0.05 eV on a centre and 1 point on a share nine times in ten, but another choice of orbitals often changes a share by 10 to 60% of itself, and typically moves a centre by 0.1 eV, or by 0.3 for an early metal's d and 0.7 for a metal's p."}, "notes": ["Our DFT code projects the states on free atoms' orbitals, made orthogonal by Löwdin's method, and our own script averages over energy, so counts and shares are approximate.", "A shell's centre is the mean energy of the middle 80% of its filled states, over all its element's atoms, and its marks are the means around their 10% and 90% points. Its count includes its share of the bonds, so a formally empty shell has one too.", "What a shell has below the lowest energy that is counted, as in the 2s bands of N, O and F, is left out, so its count can be short.", "Energies are from the Fermi level, and states are counted down to −12 eV, or −17 for In 5s. A shell may have gaps between its marks, so its centre is a mean and needn't be a level. Weight in a distant band can pull a mark far out, and the centre too.", "Densities of states are of both spins, and are converged to about 5%, except beside narrow peaks and in dips. Those at the Fermi level are averaged over about 0.1 eV, so beside a steep edge they take in its tail.", "The rest of the states lies in shells that aren't named, such as most elements' outer s, or in no orbital, as between the atoms. Most metals' empty p shells aren't projected on, so their neighbours' counts and shares take in part of that weight.", "These states are calculated without spin–orbit coupling, which would split In 5p."], "structure": {"cell": {"a": 3.358, "c": 13.413}, "sites": [["Zr", "2g", 0, 0, 0.3673], ["Zr", "2h", "1/3", "2/3", 0.1832], ["In", "1a", 0, 0, 0], ["P", "1d", "1/3", "2/3", 0.5], ["N", "2i", "2/3", "1/3", 0.2721]], "relaxed_in": "r²SCAN", "starting_structure": "a calculated one from the Open Quantum Materials Database"}, "values": {"filled_shells": {"Zr 4d": {"electrons_per_atom": 2.8, "centre_eV": -3.16, "lower_mark_eV": -6.3, "upper_mark_eV": -0.7}, "In 5s": {"electrons_per_atom": 1.2, "centre_eV": -5.73, "lower_mark_eV": -8.2, "upper_mark_eV": -2.9}, "In 5p": {"electrons_per_atom": 2.2, "centre_eV": -2.71, "lower_mark_eV": -6.6, "upper_mark_eV": -1.2}, "P 3p": {"electrons_per_atom": 3.8, "centre_eV": -3.6, "lower_mark_eV": -5.7, "upper_mark_eV": -1.5}, "N 2p": {"electrons_per_atom": 4.1, "centre_eV": -5.37, "lower_mark_eV": -6.3, "upper_mark_eV": -4.2}}, "states_at_the_fermi_level_per_eV_per_atom": 0.29, "mean_states_per_eV_per_atom_in_ranges_from_the_fermi_level": {"−1.5 to 0 eV": 0.34, "−0.3 to 0 eV": 0.24, "0 to 0.3 eV": 0.37, "0 to 1.5 eV": 0.49}, "shares_at_the_fermi_level_percent": {"Zr 4d": 78, "In 5p": 8, "N 2p": 5, "P 3p": 3, "In 5s": 1, "the rest": 5}, "states_at_the_fermi_level_per_eV_per_atom_of_its_element": {"Zr 4d": 0.45, "In 5s": 0.024, "In 5p": 0.18, "P 3p": 0.074, "N 2p": 0.053}}, "ground_state": {"method": "r²SCAN", "program": "our DFT code", "energy_above_hull_meV_per_atom": 56, "magnetic_order": "none"}, "notes_on_the_results": {"notes": ["Within 1.5 eV of the Fermi level the density of states, per eV and atom and averaged over about 0.1 eV, is highest (0.67) at +1.40 eV. Within 1.5 eV of the Fermi level it is lowest (0.18) at −0.35 eV."]}, "run_times": {"this_property": ["Our DFT code, r²SCAN single point with density of states (8 atoms, 432 k-points, 2,645-point k-mesh for the density of states): 65 s on 4 vCPUs (AMD EPYC)."]}}